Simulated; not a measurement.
{"formula": "InSiTe3", "space_group": "P-31m", "property": "surface energy and band edges", "of": {"face": "(1 0 -1 1)", "termination": "Te, with In at 1.25 Å beneath it as cut"}, "method": {"name": "r²SCAN+rVV10 on a slab, with HSE06 for the band edges that are marked so", "program": "dft", "known_error": "In our tests on ten faces, ionisation energies were on average 0.4 eV off in HSE06 and 0.8 in r²SCAN, and up to 1.1 and 1.7 too low (MgO), and seven faces' affinities 0.3 and 0.4 eV off on average, and up to 0.9 and 1.2; the surface energy is untested."}, "notes": ["Layers, chains or molecules can stay where the learned potential left them, with forces under the limit, so the outer atoms' moves are unsure.", "The cut isn't flat, but goes round some atoms.", "The cut breaks 6.0 In–Te (3.01 Å) bonds per nm², for the two new faces together.", "The slab is bare and stoichiometric. A learned potential (PET-OMat) chose its cut and starting positions, from which r²SCAN+rVV10 relaxed it, with its middle held. A reconstruction may have been missed.", "The remaining notes are on the crystal's structure and ground state.", "Without spin–orbit coupling, a narrow gap in r²SCAN+rVV10 of a compound of Sb, Te, Hg or Tl can be too wide as well as too narrow.", "With spin–orbit coupling a gap in r²SCAN+rVV10 is usually too narrow, so it needn't be nearer the real one than the gap without."], "structure": {"cell": {"a": 7.077, "c": 7.213}, "sites": [["In", "2c", "1/3", "2/3", 0], ["Si", "2e", 0, 0, 0.1602], ["Te", "6k", 0.3388, 0, 0.2626]], "relaxed_in": "r²SCAN+rVV10", "starting_structure": "a calculated one from the Materials Project", "slab": {"atoms": 50, "thickness_A": 23.4, "surface_cell": {"a": 7.08, "b": 10.1, "gamma": 69.5}}}, "values": {"surface_energy_J_per_m2": 0.33, "ionisation_energy_eV": 5.37, "electron_affinity_eV": 4.72, "ionisation_energy_hse06_eV": 5.56, "electron_affinity_hse06_eV": 4.61, "gap_at_face_eV": 0.65, "tensile_surface_stress_averaged_over_directions_N_per_m": 0.3, "outer_atoms_move_out_from_slab_middle_A": {"Te": -0.01}}, "ground_state": {"method": "r²SCAN+rVV10", "program": "dft", "energy_above_hull_meV_per_atom": 0, "magnetic_order": "none"}, "notes_on_the_results": {"notes": ["The values leave out spin–orbit coupling, which takes the crystal's gap from 0.65 to 0.54 eV, and can move both band edges."]}, "run_times": {"this_property": ["The learned potential PET-OMat, first guess at the structure, which DFT may not use (10 atoms): 7 s on 4 vCPUs (Intel Xeon).", "The learned potential PET-OMat, screening and relaxations of candidate slabs, 3 runs (at most 128 atoms): from 37 s (1 face) to 4.0 min (13 faces) on 16 vCPUs, summing to 6.0 min.", "r²SCAN+rVV10 relaxation in a fixed cell, 6 runs (cell with vacuum): from 21 s (20 atoms, 16 k-points, 3 steps) to 37 min (80 atoms, 8 k-points, 5 steps) on 16 vCPUs, summing to 61 min.", "r²SCAN+rVV10 single point, 5 runs: from 19 s (10 atoms, 80 k-points) to 60 s (20 atoms, 16 k-points, cell with vacuum) on 4 vCPUs (Intel Xeon), summing to 3.2 min.", "r²SCAN+rVV10 single point, 7 runs (cell with vacuum): from 17 s (30 atoms, 16 k-points) to 8.8 min (80 atoms, 8 k-points) on 16 vCPUs (AMD EPYC), summing to 17 min.", "r²SCAN+rVV10 single point with band energies, 3 runs (cell with vacuum): from 17 s (30 atoms, 16 k-points, bands at 7 k-points) to 11 min (80 atoms, 8 k-points, bands at 11 k-points) on 16 vCPUs (AMD EPYC), summing to 17 min.", "r²SCAN+rVV10 single point with band energies (10 atoms, 4×4×4 k-mesh, bands at 1 k-point): 13 s on 4 vCPUs (Intel Xeon).", "HSE06 single point with band energies (10 atoms, 4×4×4 k-mesh, bands at 3 k-points): 2.7 min on 16 vCPUs (Intel Xeon).", "HSE06 single point, 2 runs (cell with vacuum): 1.7 min (20 atoms, 9 k-points) and 18 min (30 atoms, 6 k-points) on 16 vCPUs (AMD EPYC).", "HSE06 single point (50 atoms, 3 k-points, cell with vacuum): 79 min on 32 vCPUs (AMD EPYC).", "Together these used 75 vCPU-hours.", "These runs were for 3 cuts of its faces together."]}}